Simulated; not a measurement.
{"material": "amorphous SiO₂/largely crystalline HfO₂ with an oxide layer of 50% La and 50% Sc", "family": "dipole layers between amorphous silica and largely crystalline hafnia", "design": {"dopant": "La", "codopant": "Sc", "share": 50}, "added_cations_1e14_per_cm2": {"La": 3.63, "Sc": 3.63}, "method": "Learned potentials made this structure. NEP89 quenched the two films, and PET-MAD relaxed them, and then, with every mass set to 25 u, melted the middle of the stack at 5000 K, held it at 3200 K for 4.5 ps, cooled it to 1400 K in 9 ps and then to 100 K, and relaxed it. r²SCAN at 500 eV (PAW, Γ point, dipole correction) then relaxed it for up to 12 steps, towards 0.12 eV/Å. Atoms tagged 0 stayed where the potentials put them, and those tagged 2 moved as one body. The undoped stacks' and crystalline oxides' values were calculated beforehand in the DFT code, with the same PAW files. A threshold shift is the vacuum step of a blank, which is the same stack with a layer of HfO₂, less this stack's.", "check_against_measurements": "This method missed its check: for six elements, differences between mean shifts were 0.32 V off, where 0.25 was allowed and predicting no change gives 0.44. That supports a large change's direction, and not its size. The other quantities are unchecked. Measured with Sc alone, in other stacks: −0.05 V for a whole film of its oxide, with fixed charge taken out (Adachi et al., ECS Transactions 11(4), 157, 2007).", "limits": "There is no silicon channel, gate metal or fixed charge, and the layer was put at the interface by hand. The potentials have no explicit long-range electrostatics. PET-MAD's energies favour large dipoles more than r²SCAN's do, so it probably exaggerates differences between layers. The slab's free faces can set its gap. The melt's height is fixed by an assumed volume for each oxide, which the added thickness mostly repeats.", "note": "This is one small glass. Its step scatters from glass to glass by 0.6 to 1.2 V, depending on the layer, so only the mean of many is a prediction. A state's shares are as the DFT code divides it among the atoms, and another division would give other shares.", "zero_of_the_shifts": "The blank only adds HfO₂ to HfO₂, which should shift nothing, yet its vacuum step lies 0.26 ± 0.05 V from that of the stack with no layer, for an unknown cause. So the zero of these shifts is unsure by about that much, and those from the blank were mostly more negative than the measured ones.", "threshold_shift_of_all_cells_V": {"mean": -0.437, "standard_error": 0.065, "cells": 128, "mean_from_the_stack_with_no_layer": -0.172}, "r2SCAN": {"vacuum_step_hafnia_less_silica_eV": -1.277, "slab_gap_eV": 4.53, "highest_filled_state_shares": {"O": 0.95, "Si": 0.0, "Hf": 0.05, "La": 0.0, "Sc": 0.0}, "lowest_empty_state_shares": {"O": 0.26, "Si": 0.01, "Hf": 0.09, "La": 0.4, "Sc": 0.24}, "threshold_shift_V": -0.403, "largest_force_left_eV_per_angstrom": 0.108, "dopants": {"La": {"effective_coordination_number": 4.87, "oxygen_bond_angstrom": 2.404, "share_of_its_oxygens_on_Si": 0.75, "share_of_its_oxygens_on_Hf": 0.38}, "Sc": {"effective_coordination_number": 5.16, "oxygen_bond_angstrom": 2.082, "share_of_its_oxygens_on_Si": 0.53, "share_of_its_oxygens_on_Hf": 0.53}}, "Si_O_Si_bridges": 39, "oxygens_on_one_Si": 18, "O_O_bonds": 0}, "structure_from_the_learned_potentials": {"cell_angstrom": [10.5, 10.5, 29.0], "elements": "O O Si O O Si O Si Si O O O Si O O O O O O O O O O Si O O O O O Si Si O Si Si O O O O Si O O O O Si Si O Si Si Si O O Si Si O Si O O O Si O O O Si O Si O O Si O O O Si O O Hf O O O Hf O Hf O O O O O O Hf O O Hf O O O O O Hf O Hf O Hf O Hf O Hf Hf O Hf Hf Hf O Hf O O Hf O O Hf O Hf O Hf O O O O O O O O Hf Hf O Hf O O O O Hf O Hf O O O O La La Sc La La O O O O O Sc O O O Sc O O Sc O", "tags": "10111001000001111011110001100110010111100010001010000010110100100001101012122121121112211211112112221122221222212121212211221221111211122221121211111111111111111111", "positions_angstrom": [[8.375, 8.946, 11.455], [4.267, 9.809, 8.7], [4.262, 7.769, 14.491], [2.808, 1.262, 9.861], [7.206, 5.25, 12.805], [1.011, 0.326, 6.653], [6.202, 9.382, 6.78], [9.591, 8.936, 15.505], [4.406, 6.244, 7.121], [1.91, 1.123, 5.551], [3.037, 5.492, 7.512], [6.726, 3.792, 5.092], [10.164, 8.204, 6.54], [0.998, 6.478, 10.089], [8.772, 7.74, 16.342], [3.493, 9.058, 13.909], [7.659, 3.137, 14.408], [7.624, 4.59, 7.51], [6.509, 7.136, 11.12], [7.972, 2.78, 11.801], [5.49, 2.48, 18.313], [2.308, 9.239, 10.339], [8.337, 10.475, 7.77], [10.288, 6.881, 9.081], [7.386, 8.302, 8.819], [1.886, 3.802, 9.286], [9.734, 4.233, 13.09], [5.408, 3.419, 7.374], [9.9, 5.67, 8.075], [9.548, 8.799, 12.611], [8.25, 6.179, 16.487], [10.489, 1.35, 7.358], [3.357, 1.663, 6.078], [6.015, 6.297, 12.442], [8.288, 2.269, 6.438], [8.818, 9.043, 14.068], [1.023, 2.655, 11.392], [4.625, 5.499, 12.158], [7.763, 7.871, 10.363], [9.252, 4.658, 5.588], [2.946, 2.609, 7.359], [0.332, 9.541, 5.927], [1.586, 1.567, 14.88], [2.288, 4.052, 7.687], [7.985, 3.82, 6.12], [8.599, 2.178, 9.074], [8.139, 3.25, 10.211], [4.647, 9.438, 7.159], [2.791, 10.265, 9.23], [0.233, 6.815, 5.905], [1.908, 10.267, 7.877], [6.268, 4.406, 8.363], [8.918, 1.454, 7.676], [4.84, 5.424, 5.756], [2.347, 2.674, 10.43], [10.433, 8.205, 8.154], [2.003, 5.164, 12.458], [6.644, 3.821, 9.807], [7.622, 9.087, 7.433], [9.029, 6.934, 10.103], [4.16, 0.255, 6.306], [5.475, 5.844, 8.33], [8.098, 3.9, 13.057], [4.175, 7.852, 6.912], [10.364, 5.351, 6.543], [8.543, 8.26, 6.38], [1.026, 4.237, 6.686], [3.47, 4.378, 12.544], [10.378, 7.383, 12.654], [4.233, 2.712, 5.162], [9.275, 4.34, 10.281], [5.255, 3.833, 5.777], [9.467, 5.127, 16.231], [6.678, 0.779, 23.848], [6.929, 2.618, 19.712], [6.681, 4.279, 23.858], [1.427, 0.777, 23.848], [8.148, 4.331, 19.943], [2.723, 9.52, 23.479], [0.417, 9.38, 18.277], [6.862, 6.029, 19.818], [9.448, 2.527, 22.089], [5.633, 0.783, 20.23], [9.743, 10.412, 16.183], [5.482, 6.053, 18.346], [9.12, 7.779, 23.9], [6.726, 6.026, 21.896], [3.035, 2.761, 15.723], [5.601, 4.284, 20.252], [6.723, 9.529, 21.891], [1.735, 6.004, 19.75], [0.043, 2.481, 18.213], [2.894, 7.766, 19.939], [4.656, 4.035, 16.402], [6.727, 2.535, 21.894], [2.848, 2.61, 17.985], [9.542, 4.295, 18.434], [1.475, 6.023, 21.896], [2.725, 2.523, 23.482], [6.679, 7.78, 23.849], [6.923, 9.603, 19.776], [8.092, 7.722, 20.137], [7.974, 9.526, 23.474], [4.195, 9.522, 22.089], [0.061, 0.777, 22.375], [7.976, 2.525, 23.478], [5.578, 7.83, 20.201], [7.975, 6.026, 23.481], [2.724, 6.021, 23.484], [0.06, 7.776, 22.375], [3.868, 7.773, 23.906], [4.292, 0.802, 18.389], [3.873, 4.271, 23.908], [7.901, 3.206, 17.69], [5.309, 7.773, 22.378], [0.367, 7.804, 20.289], [4.198, 6.023, 22.095], [9.673, 0.548, 18.318], [1.427, 7.773, 23.851], [0.064, 4.276, 22.379], [3.032, 9.5, 18.054], [1.781, 9.525, 19.787], [9.12, 0.773, 23.9], [9.446, 9.527, 22.083], [8.135, 1.003, 19.589], [3.868, 0.768, 23.902], [1.478, 2.533, 21.895], [3.13, 6.568, 14.358], [0.312, 4.222, 20.159], [0.33, 0.705, 20.114], [4.357, 7.817, 18.478], [5.314, 4.275, 22.382], [2.804, 4.266, 19.97], [1.619, 2.548, 19.673], [4.394, 7.768, 16.144], [4.2, 2.526, 22.095], [1.473, 9.524, 21.892], [9.123, 4.274, 23.902], [5.309, 0.773, 22.376], [8.376, 9.438, 18.346], [9.534, 7.789, 18.763], [1.43, 4.276, 23.857], [0.559, 8.235, 15.319], [9.448, 6.026, 22.092], [8.194, 6.156, 18.144], [2.1, 7.833, 11.932], [2.255, 9.885, 15.815], [0.408, 4.728, 11.145], [0.585, 5.799, 14.604], [10.497, 1.629, 13.269], [3.016, 6.103, 18.036], [3.66, 3.539, 13.904], [5.612, 7.349, 13.645], [2.863, 0.818, 19.867], [0.169, 9.984, 12.49], [3.612, 5.721, 16.163], [1.983, 4.518, 15.892], [0.228, 6.076, 18.386], [6.919, 5.638, 15.834], [4.302, 4.211, 18.627], [5.545, 9.576, 18.293], [3.943, 0.986, 16.325], [6.73, 3.666, 16.127], [3.548, 3.341, 11.276]]}, "structure_after_r2SCAN": {"cell_angstrom": [10.5, 10.5, 29.0], "elements": "O O Si O O Si O Si Si O O O Si O O O O O O O O O O Si O O O O O Si Si O Si Si O O O O Si O O O O Si Si O Si Si Si O O Si Si O Si O O O Si O O O Si O Si O O Si O O O Si O O Hf O O O Hf O Hf O O O O O O Hf O O Hf O O O O O Hf O Hf O Hf O Hf O Hf Hf O Hf Hf Hf O Hf O O Hf O O Hf O Hf O Hf O O O O O O O O Hf Hf O Hf O O O O Hf O Hf O O O O La La Sc La La O O O O O Sc O O O Sc O O Sc O", "tags": "10111001000001111011110001100110010111100010001010000010110100100001101012122121121112211211112112221122221222212121212211221221111211122221121211111111111111111111", "positions_angstrom": [[8.555, 9.132, 11.24], [4.267, 9.809, 8.7], [4.429, 8.091, 14.242], [2.876, 1.318, 9.818], [7.203, 5.302, 12.689], [1.011, 0.326, 6.653], [6.202, 9.382, 6.78], [9.767, 9.237, 15.218], [4.406, 6.244, 7.121], [1.91, 1.123, 5.551], [3.037, 5.492, 7.512], [6.726, 3.792, 5.092], [10.164, 8.204, 6.54], [1.06, 6.456, 9.992], [8.967, 8.045, 16.091], [3.787, 9.4, 13.606], [7.894, 3.276, 14.338], [7.624, 4.59, 7.51], [6.605, 7.294, 11.077], [8.049, 2.86, 11.78], [5.853, 2.862, 17.895], [2.24, 9.343, 10.312], [8.337, 10.475, 7.77], [10.288, 6.881, 9.081], [7.386, 8.302, 8.819], [1.876, 3.807, 9.272], [9.8, 4.481, 12.934], [5.408, 3.419, 7.374], [9.9, 5.67, 8.075], [9.755, 9.127, 12.372], [8.475, 6.464, 16.219], [10.489, 1.35, 7.358], [3.357, 1.663, 6.078], [6.089, 6.408, 12.322], [8.288, 2.269, 6.438], [8.952, 9.173, 13.814], [1.135, 2.74, 11.433], [4.66, 5.711, 11.927], [7.872, 7.971, 10.327], [9.252, 4.658, 5.588], [2.946, 2.609, 7.359], [0.332, 9.541, 5.927], [1.788, 1.847, 14.808], [2.288, 4.052, 7.687], [7.985, 3.82, 6.12], [8.599, 2.178, 9.074], [8.171, 3.279, 10.181], [4.647, 9.438, 7.159], [2.8, 10.323, 9.213], [0.233, 6.815, 5.905], [1.908, 10.267, 7.877], [6.268, 4.406, 8.363], [8.918, 1.454, 7.676], [4.84, 5.424, 5.756], [2.401, 2.706, 10.421], [10.433, 8.205, 8.154], [2.123, 5.231, 12.325], [6.663, 3.838, 9.806], [7.622, 9.087, 7.433], [9.072, 6.935, 10.138], [4.16, 0.255, 6.306], [5.475, 5.844, 8.33], [8.195, 4.045, 12.953], [4.175, 7.852, 6.912], [10.364, 5.351, 6.543], [8.543, 8.26, 6.38], [1.026, 4.237, 6.686], [3.606, 4.494, 12.347], [10.733, 7.812, 12.404], [4.233, 2.712, 5.162], [9.322, 4.352, 10.191], [5.255, 3.833, 5.777], [9.722, 5.443, 15.975], [6.98, 1.168, 23.501], [7.245, 2.985, 19.375], [6.983, 4.668, 23.511], [1.729, 1.166, 23.501], [8.448, 4.696, 19.634], [3.024, 9.909, 23.132], [0.69, 9.81, 17.901], [7.152, 6.403, 19.488], [9.75, 2.916, 21.742], [5.921, 1.184, 19.866], [9.874, 10.776, 15.768], [5.778, 6.433, 18.027], [9.421, 8.168, 23.553], [7.028, 6.415, 21.549], [3.251, 3.056, 15.517], [5.901, 4.64, 19.905], [7.025, 9.918, 21.544], [2.02, 6.386, 19.416], [0.386, 2.855, 17.878], [3.176, 8.148, 19.6], [4.858, 4.405, 16.147], [7.029, 2.925, 21.547], [3.178, 2.968, 17.716], [9.85, 4.656, 18.131], [1.777, 6.412, 21.549], [3.027, 2.912, 23.135], [6.981, 8.169, 23.502], [7.22, 9.974, 19.427], [8.382, 8.109, 19.782], [8.276, 9.915, 23.127], [4.497, 9.911, 21.742], [0.363, 1.166, 22.027], [8.277, 2.914, 23.131], [5.87, 8.215, 19.865], [8.277, 6.415, 23.134], [3.025, 6.41, 23.136], [0.362, 8.165, 22.028], [4.17, 8.162, 23.559], [4.592, 1.166, 18.073], [4.175, 4.66, 23.561], [8.275, 3.439, 17.445], [5.611, 8.162, 22.031], [0.653, 8.216, 19.929], [4.499, 6.413, 21.748], [9.928, 0.963, 17.994], [1.728, 8.162, 23.504], [0.366, 4.666, 22.032], [3.33, 9.893, 17.751], [2.054, 9.913, 19.436], [9.421, 1.163, 23.552], [9.748, 9.916, 21.736], [8.437, 1.345, 19.328], [4.169, 1.157, 23.554], [1.779, 2.922, 21.548], [3.216, 6.958, 14.092], [0.607, 4.607, 19.824], [0.613, 1.089, 19.776], [4.64, 8.187, 18.153], [5.616, 4.665, 22.035], [3.091, 4.645, 19.671], [1.921, 2.916, 19.362], [4.549, 8.111, 15.884], [4.502, 2.915, 21.748], [1.775, 9.913, 21.545], [9.425, 4.663, 23.555], [5.611, 1.163, 22.029], [8.662, 9.831, 17.999], [9.817, 8.174, 18.407], [1.732, 4.665, 23.51], [0.751, 8.573, 15.113], [9.749, 6.415, 21.745], [8.48, 6.474, 17.864], [2.459, 7.685, 11.619], [2.543, 10.183, 15.493], [0.47, 4.7, 11.049], [0.764, 6.148, 14.356], [10.417, 1.874, 13.467], [3.304, 6.429, 17.748], [3.944, 3.758, 13.718], [5.75, 7.445, 13.534], [3.155, 1.192, 19.558], [0.098, 10.497, 12.351], [3.792, 6.034, 15.857], [2.191, 4.844, 15.607], [0.517, 6.463, 18.055], [7.166, 5.835, 15.613], [4.576, 4.603, 18.323], [5.845, 9.939, 17.949], [4.25, 1.337, 16.032], [6.898, 3.859, 16.013], [3.673, 3.426, 11.121]]}, "run_times": ["melt and quench of 2 cells with the learned potential PET-MAD, 64 runs (164 atoms): 2,180 to 5,998 s each on 4 vCPUs (AMD EPYC, Intel Xeon).", "r²SCAN relaxation, 128 runs (164 atoms): 141 to 934 s each on 16 vCPUs (AMD EPYC, Intel Xeon).", "HSE06 single point, 4 runs (164 atoms): 595 to 769 s each on 16 vCPUs (AMD EPYC, Intel Xeon)."]}